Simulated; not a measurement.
{"formula": "CaLa2Cu2Zn2Si4", "space_group": "Immm", "property": "Bader charges", "method": {"name": "r²SCAN, with Bader's analysis of the density", "program": "our DFT code", "known_error": "In our tests on over 100 crystals, our DFT code's and VASP's mean charges of an element differed by 0.01 e in the median, and by about 0.3 e at most, in perchlorates, where our DFT code's match a calculation with all the electrons."}, "notes": ["A Bader charge is not an oxidation state: in a salt it's usually smaller, and in an alloy it also counts how the atoms share the space.", "Our own script averages the atoms' charges, and gives any maximum of the density on a bond between two like atoms of a non-metal or metalloid to those atoms.", "Electrons between the atoms, as in an electride, count as an atom's unless the density has a maximum there."], "structure": {"cell": {"a": 4.169, "b": 4.252, "c": 24.402}, "sites": [["Ca", "2a", 0, 0, 0], ["La", "4j", 0.5, 0, 0.1453], ["Cu", "4j", 0.5, 0, 0.4071], ["Zn", "4i", 0, 0, 0.25], ["Si", "4i", 0, 0, 0.4514], ["Si", "4j", 0.5, 0, 0.3097]], "relaxed_in": "r²SCAN", "starting_structure": "a calculated one from the Open Quantum Materials Database"}, "values": {"mean_charges_e": {"Ca": 1.41, "La": 1.51, "Cu": -0.61, "Zn": 0.01, "Si": -0.81}, "mean_basin_volumes_Å3": {"Ca": 14.0, "La": 22.0, "Cu": 18.9, "Zn": 15.2, "Si": 22.5}}, "ground_state": {"method": "r²SCAN", "program": "our DFT code", "energy_above_hull_meV_per_atom": 47, "magnetic_order": "none"}, "run_times": {"this_property": ["Our DFT code, r²SCAN single point with Bader charges (11 atoms, 400 k-points): 48 s on 4 vCPUs (AMD EPYC)."]}}